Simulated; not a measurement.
{"formula": "Ta2V11", "space_group": "R-3m", "property": "relaxed structure and formation energy", "method": {"name": "r²SCAN", "program": "dft", "known_error": "On magnetic metals in our tests, it missed measured formation enthalpies by 0.08 eV per atom and volumes by 2% on average. Its competing phases and elements may have used any of our builds. Put on one zero, their energies agreed within 0.13 meV per atom in nine of ten, but about one magnetic run in fifty ended in another state."}, "notes": ["A learned potential took the relaxation's first steps, and DFT finished it. No distortion of lower symmetry was looked for, except any that an order of spins or orbitals brings, so the crystal may be unstable against one.", "The values with spin–orbit coupling rest on a further run, with no atom moved and the spins started along c. All the others leave it out.", "The hull is built from a list of measured and predicted phases of these elements, in the same method. Most of those were relaxed by a learned potential and then loosely by DFT, which in a few left the potential's cell as it was.", "In our tests the cohesive energies of 22 transition metals missed by 0.4 eV per atom on average, and a compound carries its elements' errors in proportion.", "The states at the Fermi level are averaged over about 0.1 eV.", "A label such as V1 counts that element's sites, in the structure's order.", "The formation energy is relative to bcc Ta and bcc V.", "Our list of phases has no other structure of this formula, so none was compared.", "r²SCAN can give a metal moments that are too large, or that the real one lacks, and can choose the wrong order."], "values": {"formation_energy_eV_per_atom": 0.0, "energy_above_hull_meV_per_atom": 63, "cohesive_energy_eV_per_atom": 5.18, "band_gap_eV": 0.0, "states_at_fermi_level_per_eV_per_atom": 0.85, "unenhanced_sommerfeld_coefficient_mJ_per_K2_per_mol_of_atoms": 2.01, "density_g_per_cm3": 8.12, "volume_Å3_per_atom": 14.51, "magnetic_order": "ferrimagnetic", "kind_of_order_is_decided_in_this_method": true, "net_moment_μB_per_formula_unit": 0.25, "formation_energy_with_spin_orbit_eV_per_atom": -0.002, "band_gap_with_spin_orbit_eV": 0.0, "states_at_fermi_level_with_spin_orbit_per_eV_per_atom": 0.86, "dimensions_of_bonding": 3, "is_polar": false, "nearest_neighbours_Å": {"V–V": 2.31, "Ta–V": 2.82}, "neighbours": {"Ta": "13 V at 2.82 to 2.95 Å and 3 Ta at 3.02 Å", "V1": "6 V at 2.54 Å and 6 Ta at 2.89 Å [icosahedron]", "V2": "15 V at 2.76 to 3.08 Å", "V3": "13 V (1 at 2.31 and 12 at 2.76 to 3.08 Å) and 1 Ta at 2.82 Å", "V4": "9 V at 2.45 to 2.80 Å and 3 Ta (2 at 2.94 and 1 at 2.95 Å) [icosahedron]"}, "lowest_mixture_of_other_formulas": [{"formula": "V", "share_of_atoms": 0.538}, {"formula": "TaV2", "space_group": "P6_3/mmc", "share_of_atoms": 0.462, "formation_energy_eV_per_atom": -0.136, "structure_is_by_analogy": true}], "energy_above_that_mixture_meV_per_atom": 63}, "structure": {"cell": {"a": 4.932, "c": 26.867}, "sites": [["Ta", "6c", 0, 0, 0.352], ["V", "3a", 0, 0, 0], ["V", "6c", 0, 0, 0.1674], ["V", "6c", 0, 0, 0.457], ["V", "18h", 0.1655, 0.8345, 0.7446]], "relaxed_in": "r²SCAN", "before_relaxation": {"source": "a calculated one from the Open Quantum Materials Database", "space_group": "R-3m", "cell": {"a": 4.962, "c": 26.033}, "sites": [["Ta", "6c", 0, 0, 0.3527], ["V", "3a", 0, 0, 0], ["V", "6c", 0, 0, 0.1678], ["V", "6c", 0, 0, 0.4602], ["V", "18h", 0.1656, 0.8344, 0.7464]]}}, "notes_on_the_results": {"notes": ["The TaV₂ in the mixture lies 15 meV per atom below a measured form, which is in space group Fd-3m (COD 1527465)."]}, "run_times": {"relaxation_and_ground_state": ["The learned potential PET-OMat, first guess at the structure, which DFT may not use (13 atoms): 13 s on 4 vCPUs (Intel Xeon).", "r²SCAN single point (13 atoms, 50 k-points, spin-polarised): 3.3 min on 4 vCPUs (Intel Xeon).", "r²SCAN relaxation, 2 runs (13 atoms): 13 s (242 k-points, 7 steps) and 29 s (256 k-points, spin-polarised, 8 steps) on 16 vCPUs.", "r²SCAN single point, 10 runs (13 atoms): from 21 s (196 k-points, light settings) to 99 s (196 k-points, spin-polarised, light settings) on 4 vCPUs (Intel Xeon), summing to 8.5 min.", "r²SCAN single point, 4 runs (spin-polarised): from 11 s (13 atoms, 500 k-points) to 56 s (26 atoms, 98 k-points, light settings) on 16 vCPUs, summing to 1.7 min.", "r²SCAN single point with band energies (13 atoms, 500 k-points, bands at 150 k-points, spin-polarised): 17 s on 16 vCPUs (AMD EPYC).", "r²SCAN single point with density of states (13 atoms, 108 k-points, 864-point k-mesh for the density of states, spin-polarised): 12 s on 16 vCPUs (AMD EPYC).", "r²SCAN+SOC single point with density of states (13 atoms, 108 k-points, 864-point k-mesh for the density of states): 40 s on 16 vCPUs (AMD EPYC).", "Together these used 1.7 vCPU-hours."]}}